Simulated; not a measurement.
{"formula": "MnFe15", "space_group": "Pm-3m", "property": "phonon-limited electrical resistivity", "method": {"name": "An attempt at harmonic phonons and their coupling to each spin's electrons by linear response in PBEsol, without spin–orbit coupling, and then at the Boltzmann equation with the spins held as they came out, whose result our own script scales to the converged plasma energies", "program": "dft"}, "notes": ["Its metals are perfectly ordered here, and a real alloy of them may not be. The resistivity is the ordered model's. Scattering by disorder is left out, and can far outweigh the phonons', so the disordered alloy's may be many times higher.", "Magnons and disorder of the spins are left out. They add to the resistivity and mix the two spins' currents, the more so the nearer the ordering temperature is, which isn't calculated here.", "These numbers are for spins that are held in order, which can itself make directions differ. If the real crystal orders only below 300 K, or not at all, then at 300 K its current isn't polarised, and any disordered moments may scatter more than the phonons do.", "It's in PBEsol since we don't run r²SCAN's linear response on magnets.", "The remaining notes are on the crystal's structure and ground state.", "r²SCAN puts the magnetic metals Cr, Fe and Co too low in energy beside many of their compounds, so one that has been made can seem unstable, most of all where that element is among its competing phases.", "r²SCAN can give a metal moments that are too large, or that the real one lacks, and can choose the wrong order."], "caution": "Some of these results are doubtful; see the notes after them.", "structure": {"cell": {"a": 5.732}, "sites": [["Mn", "1a", 0, 0, 0], ["Fe", "1b", 0.5, 0.5, 0.5], ["Fe", "3c", 0, 0.5, 0.5], ["Fe", "3d", 0.5, 0, 0], ["Fe", "8g", 0.2528, 0.2528, 0.2528]], "relaxed_in": "r²SCAN", "starting_structure": "a guess, made by putting other elements into another crystal's structure, and relaxing or resizing it with learned potentials"}, "values": {"resistivity_300K_microohm_cm": null}, "ground_state": {"method": "r²SCAN", "program": "dft", "energy_above_hull_meV_per_atom": 25, "magnetic_order": "ferrimagnetic"}, "notes_on_the_results": {"notes": ["No value is given. PBEsol reverses some of its moments, so the response would be of another order than the ground state's.", "The run's numbers follow all the same. They may be far off.", "The DFT code relaxed the crystal again in PBEsol, starting from the ground state's magnetic order, where its volume is 8.3% smaller. The moments within its atoms' spheres are 27% below the ground state's, and its net moment is 32.14 μB per formula unit, against the ground state's 35.36. Linear response gave its harmonic phonons and their coupling to each spin's electrons, on a mesh that stands for a supercell 11 Å wide.", "With the spins held as they came out, the Boltzmann equation gives a perfect crystal 12.2 μΩ cm from phonons at 300 K. The mean free path, weighted by the current, is 8.70 nm.", "Carriers, in PBEsol: those of the majority spin have a plasma energy of 3.24 eV and 0.68 states per eV per atom, with λ = 0.32 and λ_tr = 0.33. Those of the minority have a plasma energy of 3.72 eV and 0.25 states per eV per atom, with λ = 0.24 and λ_tr = 0.25. λ_tr counts each collision by how much it turns the current.", "By Ziman's formula, each spin's conductivity goes as its plasma energy squared over λ_tr. If only phonons scatter, and no collision flips a spin, the current's spin polarisation is then −29%.", "By Drude's formula, the resistivity is scaled from the plasma energies on the Fermi surface's mesh to the converged ones. On half as many points along each axis of that mesh, it differs by 4%. For a spin that carries much of the current, the density of states on the mesh for the Fermi surface is 3% below the converged one, so λ is probably about as much too low. The phonons' own mesh wasn't refined."], "on_the_method": {"known_error": "It leaves out magnons and disorder of the spins, and in our tests it gave 0.24 to 0.79 times the measured resistivities of seven magnets that are ordered at 300 K, and Fe's current a polarisation of 21%, against 77% measured in a film (arXiv:2412.20531). Those runs had passed the checks that this one failed."}}, "run_times": {"this_property": ["PBEsol single point, 2 runs (16 atoms, spin-polarised): 9 s (54 k-points) and 25 s (500 k-points) on 4 vCPUs (AMD EPYC).", "PBEsol relaxation (16 atoms, 256 k-points, spin-polarised, 8 steps): 18 s on 16 vCPUs (AMD EPYC).", "PBEsol DFPT electron–phonon coupling with its ground state and Boltzmann resistivity (16 atoms, 6×6×6 k-mesh, 2×2×2 q-mesh, 16×16×16 fine k- and q-mesh, spin-polarised): 64 min on 60 vCPUs (Intel Xeon).", "Together these used 64 vCPU-hours."]}}